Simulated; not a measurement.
{"formula": "NiAuO2", "space_group": "R-3m", "property": "Bader charges", "method": {"name": "r²SCAN+U (U = 2.4 eV on Ni), with Bader's analysis of the density", "program": "our DFT code", "known_error": "In our tests on over 100 crystals, our DFT code's and VASP's mean charges of an element differed by 0.01 e in the median, and by about 0.3 e at most, in perchlorates, where our DFT code's match a calculation with all the electrons."}, "notes": ["A Bader charge is not an oxidation state: in a salt it's usually smaller, and in an alloy it also counts how the atoms share the space.", "Our own script averages the atoms' charges, and gives any maximum of the density on a bond between two like atoms of a non-metal or metalloid to those atoms.", "Electrons between the atoms, as in an electride, count as an atom's unless the density has a maximum there.", "The values leave out spin–orbit coupling.", "The remaining notes are on the crystal's structure and ground state.", "r²SCAN+U can choose the wrong magnetic order, or give one to a crystal that really has none."], "caution": "The crystal's structure or ground state is in some doubt; see the notes after the results.", "values": {"mean_charges_e": {"Ni": 1.41, "Au": 0.59, "O": -1.0}, "mean_basin_volumes_Å3": {"Ni": 7.9, "Au": 17.9, "O": 10.2}}, "structure": {"cell": {"a": 2.98, "c": 18.051}, "sites": [["Ni", "3a", 0, 0, 0], ["Au", "3b", 0, 0, 0.5], ["O", "6c", 0, 0, 0.3892]], "relaxed_in": "r²SCAN+U (U = 2.4 eV on Ni)", "starting_structure": "a calculated one from the Materials Project"}, "ground_state": {"method": "r²SCAN+U", "program": "our DFT code", "energy_above_hull_meV_per_atom": 0, "magnetic_order": "ferromagnetic", "kind_of_order_is_decided_in_this_method": false}, "notes_on_the_results": {"notes": ["The remaining notes are on the crystal's structure and ground state.", "The magnetic order is undecided, since the lowest states are too close to rank with confidence.", "The crystal comes out as a metal with its U, which suits insulators: a U favours moments, and an order of charges or orbitals that would open a gap can be missed."]}, "run_times": {"this_property": ["Our DFT code, r²SCAN+U single point with Bader charges (4 atoms, 5,324 k-points, spin-polarised): 28 s on 16 vCPUs (AMD EPYC)."]}}